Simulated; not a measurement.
{"formula": "Sc2O2S", "space_group": "P6_3/mmc", "property": "point defect", "of": {"defect": "Nd on Sc's site"}, "method": {"name": "HSE06 supercell at one k-point, with the atoms held where r²SCAN left them after a search in PBEsol, and corrected for its size, with the 4f electrons of Nd held in the core, as many as Nd³⁺ has", "program": "VASP 6.6.1, with our DFT code for the band gap and the permittivities, and pydefect 0.10.1 for the correction", "known_error": "This sort of defect wasn't checked systematically, but donors' levels deeper than 0.1 eV were 0.3 eV from measured ones on average, and anion vacancies' 0.5 eV; any level at which the 4f shell of Nd gains or loses an electron is missing, and so is any charge that needs one."}, "notes": ["Charges from +2 to −2 were calculated, in a supercell of 90 atoms whose images lie 10.6 Å apart. There, at one mean-value k-point, away from Γ, VASP relaxed 15 defect structures with PBEsol, and then, with r²SCAN, the best at each charge that the defect held. A relaxation stops, often at its first step in the second functional, once it is predicted to gain under 4 meV more in the first or 8 meV in the second, and that gain is counted. One that runs out of steps may have up to 50 meV left. The size correction (after Kumagai and Oba) uses a static permittivity of 15.2 to 19.6 by axis.", "VASP then ran HSE06 on one of the defect's structures and on the perfect cell, with the atoms held. Those are the states that were stable in r²SCAN or might become so, and the hybrid hasn't tested any other charge. The valence-band top is the perfect cell's highest level, moved by r²SCAN's step from its k-point to the true top, and the gap of 3.2 eV is HSE06's by our DFT code.", "The 4f electrons of Nd are held in the core, so any band edge, level or trapping that they would bring is left out.", "An electron that might trap itself beside it wasn't sought. Only the nearest neighbours are listed, so longer bonds may be left out.", "The remaining notes are on the crystal's structure and ground state.", "The gap in r²SCAN is typically 20 to 30% too narrow, by our tests."], "caution": "Some of these results are doubtful; see the notes after them.", "values": {"host_band_gap_eV": 3.18, "stable_charges": [0], "transition_levels": []}, "structure": {"cell": {"a": 3.528, "c": 12.543}, "sites": [["Sc", "4f", "1/3", "2/3", 0.1065], ["O", "4f", "1/3", "2/3", 0.5652], ["S", "2b", 0, 0, 0.25]], "relaxed_in": "r²SCAN", "starting_structure": "a measured one from the Crystallography Open Database"}, "ground_state": {"method": "r²SCAN", "program": "our DFT code", "energy_above_hull_meV_per_atom": 0, "magnetic_order": "none"}, "notes_on_the_results": {"notes": ["The defect is neutral at every Fermi level, with no level found in the gap. No positive state was found to be stable in the gap. No negative state was found to be stable in the gap.", "Counting from the valence-band top, the study from r²SCAN's energies, in the same gap, has no level in the gap.", "At a charge of 0, it has 4 O at 2.31 Å and 3 S at 2.77 Å, where Sc had 4 O at 2.10 to 2.15 Å and 3 S at 2.72 Å.", "HSE06 often makes so wide a gap too narrow, by a few tenths of an eV or, in the widest, by over 2 eV, so levels may lie further from one edge or both than is given, and one just inside the true gap may be missed."]}, "run_times": {"this_property": ["Our DFT code, r²SCAN single point (10 atoms, 98 k-points): 7 s on 4 vCPUs (AMD EPYC).", "Our DFT code, HSE06 single point with band energies (10 atoms, 98 k-points, bands at 1 k-point): 37 s on 16 vCPUs (AMD EPYC).", "Our DFT code, r²SCAN single point with band energies (10 atoms, 192 k-points, bands at 4 k-points): 7 s on 4 vCPUs (AMD EPYC).", "Our DFT code, r²SCAN DFPT Γ-point phonons, permittivity and Born charges with their ground state (10 atoms, 98 k-points, further k-points of its own for the field's response): 21 s on 16 vCPUs (AMD EPYC).", "pydefect, finite-size charge corrections, 13 runs: 2 to 3 s each on 4 vCPUs (AMD EPYC), summing to 27 s.", "Its runs, timed or not, include those on the perfect crystal, and the semilocal search for the defect's structures."]}}